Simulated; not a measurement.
{"step": "Ti(N(CH3)2)* + H* → Ti* + HN(CH3)2*", "face": "C54-TiSi₂(111)", "about": "Part of a network of reactions for the thermal atomic layer deposition of TiSi2 on itself. The slab was cut from the crystal at rev-vdW-DF2's lattice (a = 4.805, b = 8.267, c = 8.541 Å), and is 6.9 Å thick, with its lowest 42% of atoms held and Si outermost. In rev-vdW-DF2 it had the lowest surface energy of 26 endings of 9 low-index faces that aren't polar, each in its smallest cell, at chemical potentials midway between those of the film's equilibria with its two neighbouring solids. In rev-vdW-DF2's tests of this slab with Cl, CO and an adatom, a finer k-mesh than the energies' moved an energy of adsorption by up to 0.01 eV (1.1%), a wider cell (where the site was the same) by 0.006 eV (0.5%), and more held layers by 0.04 eV (3.5%), where the percentages are of those energies' mean size. The film is taken to be this form of the crystal, though it may grow in another, or be amorphous.", "method": "Plane-wave PAW DFT in our DFT code. rev-vdW-DF2 made the structures and vibrations, from starts that learned potentials proposed, and r²SCAN+rVV10, optB88-vdW and RPBE are single points on those structures. optB88-vdW is close kin to rev-vdW-DF2, so their agreement shows little, and RPBE has no dispersion, so it binds large fragments too weakly. A star marks what is adsorbed. Each fragment is alone in its cell on a clean face, where a film that grows is crowded and rough. Energies are electronic, with no zero-point energy unless they say so. The slab is Ti24Si48, with its lowest 30 atoms held, in a cell of 1.36 nm² by 25 Å, with a dipole correction. Its k-mesh is 2×2 shifted for structures and 3×3 for energies, which are extrapolated from a Gaussian smearing of 0.2 eV. Each energy had a search for lower electronic states. rev-vdW-DF2's also tested for a magnet, and the other methods have spin only where it found one. Wavenumbers are with the slab held still, so by the reduced mass the stretch of a bond to one of its atoms is too low, by up to about half where that atom is much the lighter. Reactants and products are each at their lowest found, and apart, from runs that aren't among those timed here. Atoms count as bonded within 1.22 times the sum of their covalent radii plus 0.1 Å, and hollows of different stacking aren't told apart.", "search": "The learned potential PET-MAD began 18 scans and 40 guesses with the bonds half made, and refined the lowest. Another learned potential climbed from 32 copies of the lowest tops. DFT tried 2 of the lowest paths, and a lower one may exist. Moves between sites and conformers are taken to be faster than the step. One calculator jumped between all these structures, which is the likely cause of any warning on its trajectory's energy.", "known_errors": ["Against 15 barriers of small molecules on Ru, Rh, Ir and NiAl, derived from measurements (three are those of functionals that match molecular beams, one of them RPBE), the mean absolute error was 0.41 eV (46% of the mean size) in rev-vdW-DF2, 0.50 (55%) in r²SCAN+rVV10, 0.35 (39%) in optB88-vdW and 0.16 (18%) in RPBE. On average rev-vdW-DF2 put the 7 from the gas 0.56 eV (77%) too low, the 5 splittings on the surface 0.29 eV (31%) too low and the 3 recombinations 0.28 eV (22%) too high. In rev-vdW-DF2, 29 differences between them of over 0.2 eV (0.87 on average) were 58% off, and 86% had the right sign. So rev-vdW-DF2 missed our pass mark (0.2 eV and 25%, with differences under 50% off and 85% right in sign). RPBE met it. Trends between faces are barely tested. No measured case had a halogen, a precursor or a large ligand, or was on Mo or a silicide.", "In all 26 whole reactions that were checked against tabulated enthalpies (of metal halides, carbonyls and RuO₄), all four methods put the way from the gaseous precursor to the film too far uphill, by a mean 1.6 to 1.9 eV a molecule (47% to 57% of the mean size). Their spread doesn't show this error, and how it's shared among the steps is unknown.", "A random 162 steps were searched again on PET-MAD alone, about three times as hard and from another seed. In rev-vdW-DF2 its top was over 0.1 eV lower (about 14% of a typical barrier) in 24, and that much higher in 11. Only 10 of the lower ones were converged saddles that lead to the products, and those were at most 0.5 eV lower.", "As a test of the program alone, VASP made r²SCAN+rVV10 single points on the same structures for 1099 steps of smaller fragments without spin. Its barriers differed from our DFT code's by a mean 0.004 eV (0.6% of their mean size), and by at most 0.03."], "outcome": "On the lowest proposed path DFT couldn't converge this step's saddle, so the barrier is only an estimate, which may be too high or too low. The top is no stationary point: DFT relaxed it with its reacting coordinates held where PET-MAD's path was highest, and with springs on any other bond within the adsorbate that was about to part. ", "reaction_energy_eV": {"rev-vdW-DF2": 0.68, "r²SCAN+rVV10": 0.62, "optB88-vdW": 0.71, "RPBE": 0.65, "range": "0.09 eV, 14% of their mean size (0.09 eV without RPBE)", "signs": "agree"}, "in_rev-vdW-DF2": {"apart": {"Ti(N(CH3)2)*": "Ti to 4 Si and 2 Ti", "H*": "H to 1 Si and 1 Ti", "Ti*": "Ti to 4 Si and 2 Ti", "HN(CH3)2*": "N to 1 Si"}, "at_the_top": {"bonds_to_the_slab_Å": {"Ti1–Ti(s)": [2.53, 3.25], "Ti1–Si(s)": [2.57, 2.57, 2.66, 2.69]}, "own_bonds_Å": {"C2–N6": 1.46, "N6–C7": 1.46}, "bader_charge_e": 0.96, "bader_charges_e": {"Ti1": 0.99, "C2": 0.34, "N6": -0.98, "C7": 0.34}, "work_function_eV": {"clean": 4.68, "with_it": 4.29}, "d_band_centre_of_the_bonded_atoms_when_clean_eV": 1.08, "moment_of_the_cell_μB": 0.73, "largest_move_of_a_slab_atom_Å": 0.17, "wavenumbers_cm-1": "21 51 62 66 69 78 174 194 211 241 272 381 735 920 998 1064 1138 1144 1225 1390 1413 1413 1429 1440 1456 1460 2839 2845 2955 2957 2997 2999 3405"}}, "run_times": ["a search for a fragment's poses with the learned potential PET-MAD (82 atoms): 647 s on 16 vCPUs (AMD EPYC).", "a search for a step's saddles with the learned potential PET-MAD (83 atoms): 1,531 s on 16 vCPUs (AMD EPYC).", "rev-vdW-DF2 search for a saddle and its ends in our DFT code, with the learned potential PET-MAD choosing the steps (83 atoms): 1,132 s on 16 vCPUs (AMD EPYC).", "rev-vdW-DF2 relaxation of a slab in our DFT code (72 atoms): 25 s on 16 vCPUs (AMD EPYC).", "rev-vdW-DF2 single point on a slab in our DFT code, with a search for lower electronic states, 3 runs (72 to 83 atoms): 14 to 294 s each on 16 vCPUs (AMD EPYC).", "r²SCAN+rVV10 single point on a slab in our DFT code, with a search for lower electronic states, 2 runs (72 to 83 atoms): 85 to 340 s each on 16 vCPUs (AMD EPYC).", "optB88-vdW single point on a slab in our DFT code, with a search for lower electronic states, 2 runs (72 to 83 atoms): 27 to 173 s each on 16 vCPUs (AMD EPYC).", "RPBE single point on a slab in our DFT code, with a search for lower electronic states, 2 runs (72 to 83 atoms): 19 to 174 s each on 16 vCPUs (AMD EPYC).", "searches for saddles and their ends with a learned potential, and not DFT (83 atoms): 31 s on one shared H100.", "rev-vdW-DF2 force constants of an adsorbate by finite differences in our DFT code, 2 runs (83 atoms): 601 to 743 s each on 16 vCPUs (AMD EPYC)."]}